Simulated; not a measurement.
{"formula": "Rh4Ir", "space_group": "I4/m", "property": "plasma frequency and Fermi velocity", "method": {"name": "r²SCAN", "program": "The DFT code and BoltzTraP2 26.3.1", "known_error": "In our tests on 28 metals, its plasma frequencies missed the measured ones by 13% in the median and were mostly too high, most of all in the magnets Fe and FeSn, at 1.7 and 2.6 times the measured."}, "notes": ["BoltzTraP2 interpolated the bands from 10052 irreducible k-points. The sums over the Fermi surface are at 300 K, without spin–orbit coupling. The plasma frequency is Drude's, unscreened. All electrons are taken to have one mean free path λ, which isn't calculated. Correlations that make electrons heavier are left out."], "structure": {"cell": {"a": 6.023, "c": 3.804}, "sites": [["Rh", "8h", 0.2006, 0.3986, 0], ["Ir", "2a", 0, 0, 0]], "relaxed_in": "r²SCAN", "starting_structure": "a calculated one from the Alexandria database"}, "values": {"plasma_frequency_eV": 8.85, "rms_fermi_velocity_1e5_m_per_s": 5.89, "resistivity_times_mean_free_path_1e-16_ohm_m2": 3.95, "lowest_plasma_frequency_eV": 8.78, "highest_plasma_frequency_eV": 8.98, "resistivity_times_mean_free_path_along_best_axis_1e-16_ohm_m2": 3.84, "resistivity_times_mean_free_path_along_worst_axis_1e-16_ohm_m2": 4.0}, "ground_state": {"method": "r²SCAN", "program": "dft", "energy_above_hull_meV_per_atom": 0, "magnetic_order": "none"}, "notes_on_the_results": {"notes": ["The plasma frequency is 8.78 eV in the ab plane and 8.98 along c, with a root mean square of 8.85. On their own k-mesh, these sums have 1.19 states per eV and atom at the Fermi level.", "The resistivity times λ is 4.00 × 10⁻¹⁶ Ω m² in the ab plane and 3.84 along c, with a harmonic mean of 3.95."]}, "run_times": {"this_property": ["r²SCAN single point with band energies, 6 runs (5 atoms, 640 k-points): from 14 s (bands at 168 k-points) to 23 s (bands at 320 k-points) on 4 vCPUs (AMD EPYC), summing to 1.8 min.", "r²SCAN single point with band energies, 11 runs (5 atoms, 640 k-points): from 8 s (bands at 1,054 k-points) to 13 s (bands at 1,436 k-points) on 16 vCPUs (AMD EPYC), summing to 2.1 min.", "BoltzTraP2, band interpolation and Boltzmann transport, 4 runs (5 atoms, 8 bands): from 13 s (168 irreducible k-points) to 1.8 min (3,162 irreducible k-points) on 4 vCPUs (AMD EPYC), summing to 2.9 min.", "BoltzTraP2, band interpolation and Boltzmann transport (5 atoms, 8 bands, 10,052 irreducible k-points): 4.8 min on 32 vCPUs (AMD EPYC).", "Together these used 3.4 vCPU-hours."]}}